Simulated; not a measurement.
{"formula": "NaTlAl2Cl8", "space_group": "R-3", "property": "spin–orbit splittings at the band edges", "method": {"name": "r²SCAN with spin–orbit coupling", "program": "dft", "known_error": "In our tests on 11 semiconductors with no atom heavier than tellurium, r²SCAN's split-off energies were typically 5% under the measured ones (in Carrier and Wei, arXiv:cond-mat/0403409), while its gaps are usually too narrow, and its spin splittings have had only one test against measurement (Sakano et al., arXiv:1205.3005)."}, "notes": ["The bands, and so the gap, were made self-consistent with spin–orbit coupling, with no atom moved.", "The crystal has an inversion, which with time reversal keeps every level twofold, so no band's spins are split.", "The ground state's gap with the coupling is from another run, whose band edges were sought in another way.", "Coordinates of k are in the reciprocal axes of the conventional cell.", "The remaining notes are on the crystal's structure and ground state.", "Without spin–orbit coupling, the gap in r²SCAN+rVV10 of a halide of Tl or Pb is typically about 10% too narrow.", "With spin–orbit coupling a gap in r²SCAN+rVV10 is usually too narrow, so it needn't be nearer the real one than the gap without."], "values": {"r²SCAN_gap_without_the_coupling_eV": 5.86, "r²SCAN_gap_with_the_coupling_eV": 5.18, "valence_top_at": "near k = (0.06, 0.46, 1.04)", "conduction_bottom_at": "near k = (0.06, 0.25, 0.75)", "valence_spin_splitting_meV": 0, "valence_spin_splitting_coefficient_α_eV_Å": 0, "conduction_spin_splitting_meV": 0, "conduction_spin_splitting_coefficient_α_eV_Å": 0}, "structure": {"cell": {"a": 6.322, "c": 26.909}, "sites": [["Na", "3a", 0, 0, 0], ["Tl", "3b", 0, 0, 0.5], ["Al", "6c", 0, 0, 0.2474], ["Cl", "6c", 0, 0, 0.1679], ["Cl", "18f", -0.0004, 0.3571, 0.9391]], "relaxed_in": "r²SCAN+rVV10", "starting_structure": "a calculated one from the Alexandria database"}, "ground_state": {"method": "r²SCAN+rVV10", "program": "dft", "energy_above_hull_meV_per_atom": 0, "magnetic_order": "none"}, "notes_on_the_results": {"notes": ["Without the coupling, neither edge is a threefold level that lies clear of the other bands, so no split-off energy is given."]}, "run_times": {"this_property": ["r²SCAN single point, 2 runs (12 atoms): 7 s (32 k-points) and 16 s (196 k-points) on 4 vCPUs (Intel Xeon).", "r²SCAN single point with band energies, 4 runs (12 atoms, 32 k-points): from 10 s (bands at 15 k-points) to 19 s (bands at 52 k-points) on 4 vCPUs (Intel Xeon), summing to 55 s.", "r²SCAN+SOC single point with band energies (12 atoms, 32 k-points, with a search for the band edges over many further k-points): 8 s on 16 vCPUs (Intel Xeon).", "Together these used 7.3 vCPU-minutes."]}}